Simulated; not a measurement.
{"formula": "LaHPo", "space_group": "P-6m2", "property": "doping limits", "method": {"name": "r²SCAN supercells of the charged native defects, at one k-point, corrected for their size, and set against HSE06's band edges", "program": "VASP 6.6.1, with our DFT code for the band edges and the permittivity, and pydefect 0.10.1 for the correction", "known_error": "Where two crystals' limits differed by 0.75 eV or more, the one with the lower value had reached the higher measured carrier density in 26 of 26 p-type pairs, mostly against three oxides, and 36 of 47 n-type ones, and in wide gaps the limits can be too hopeful by 0.7 eV or more."}, "notes": ["The limits are from vacancies of La, H and Po; interstitial La, H and Po; the antisites H on Po, Po on La, La on H, La on Po, H on La and Po on H. Net charges are in brackets, with any spin. With its electrons paired, each is taken at its usual charges, or, if it has none, at growing charges of both signs, up to one that is too great for it, and beyond 4 only as far as its ions' full charges lead. Unpaired electrons are tried where one of those states has a level for them. A listed state needn't be the defect's stable one anywhere in the gap, and at a high charge may include carriers that the host traps beside it. The supercell has 48 atoms, and its images lie 11.4 Å apart. There, at one mean-value k-point, away from Γ, VASP relaxed 72 defect structures with PBEsol, and then, with r²SCAN, each defect's best at each charge that it held. A relaxation stops, often at its first step in the second functional, once it is predicted to gain under 4 meV more in the first or 8 meV in the second, and that gain is counted. One that runs out of steps may have up to 50 meV left. The size correction (after Kumagai and Oba) uses a static permittivity of 14.4 to 16.9 by axis.", "A limit is the Fermi level at which the first of these native defects costs nothing, and says nothing of whether a dopant dissolves or is shallow.", "The remaining notes are on the crystal's structure and ground state.", "Nearly all the compounds of Po from which the hull is built are copies of like elements' compounds, so a missing competing phase is likelier than usual.", "Without spin–orbit coupling, the gap in r²SCAN of a compound of Pb, Bi or Po can be far wider than the real one, as it is in PbTe and Bi₂Te₃.", "With spin–orbit coupling a gap in r²SCAN is usually too narrow, so it needn't be nearer the real one than the gap without."], "values": {"host_band_gap_eV": 2.23, "p_type_limit_above_valence_band_eV": 1.39, "n_type_limit_below_conduction_band_eV": -0.46, "growth_for_these_limits": "the best for each doping"}, "structure": {"cell": {"a": 4.294, "c": 4.568}, "sites": [["La", "1a", 0, 0, 0], ["H", "1c", "1/3", "2/3", 0], ["Po", "1f", "2/3", "1/3", 0.5]], "relaxed_in": "r²SCAN", "starting_structure": "a guess, made by putting other elements into another crystal's structure, with its cell estimated from like compounds, by learned potentials and a fit to DFT's volumes"}, "ground_state": {"method": "r²SCAN", "program": "our DFT code", "energy_above_hull_meV_per_atom": 0, "magnetic_order": "none"}, "notes_on_the_results": {"notes": ["Aligned by the mean electrostatic potential, HSE06's valence-band top lies 0.19 eV below r²SCAN's, and its conduction-band bottom 0.09 eV above r²SCAN's, whose gap is 1.95 eV with the supercell's settings. These values leave out spin–orbit coupling, which narrows the ground state's gap by 0.59 eV. The chemical potentials are bounded by the crystal's competing phases, calculated in our DFT code with r²SCAN at 0 K, and by H₂ at 1000 K and 1 bar, with free energies from CODATA and the NIST-JANAF tables. Any lower form of its own formula is ignored.", "p-type limit: 1.39 eV, counted from the valence-band top into the gap. With the Fermi level there, the H vacancy (+) costs nothing. This is in the growth that favours p-type doping most, with chemical potentials, counted from the elements at 0 K, of −1.67 eV for La, −0.71 eV for H and −1.51 eV for Po, in equilibrium with H₂ gas at 1000 K and 1 bar and solid La₂Po₃ (structure by analogy).", "In that growth, with the Fermi level at the valence-band top, the formation energies, in the order in which the donors would pin it, are −1.39 eV for the H vacancy (+), −1.25 eV for La on Po (5+), −0.43 eV for the Po vacancy (2+), −0.67 eV for La on Po (4+, spin 1/2), 0.22 eV for La on H (4+), 0.37 eV for La on Po (3+, spin 1), 0.91 eV for La on H (3+, spin 1/2), 1.50 eV for interstitial La (3+), 0.53 eV for H on Po (+), 0.60 eV for the Po vacancy (+, spin 1/2), 1.55 eV for La on Po (2+, spin 3/2), 0.79 eV for interstitial H (+), 2.61 eV for interstitial La (2+, spin 1/2), 2.72 eV for La on H (2+, spin 1), 6.01 eV for Po on La (4+, spin 1/2), 5.34 eV for Po on La (3+), 3.19 eV for La on Po (+, spin 1), 4.19 eV for La on H (+, spin 3/2) and 5.53 eV for Po on La (+). Where a defect costs more at a greater charge, by these energies it never takes that charge with the Fermi level in the gap. Around the H vacancy (+), its 3 nearest La (at first 2.48 Å away) move about 0.2 Å outwards.", "n-type limit: −0.46 eV, counted from the conduction-band bottom into the gap, and so inside the band. Only with the Fermi level there would the H vacancy (−) cost nothing. This is in the growth that favours n-type doping most, with chemical potentials, counted from the elements at 0 K, of −0.79 eV for La, −0.71 eV for H and −2.38 eV for Po, in equilibrium with H₂ gas at 1000 K and 1 bar and solid LaH₂ from the Materials Project.", "In that growth, with the Fermi level at the conduction-band bottom, the formation energies, in the order in which the acceptors would pin it, are 0.46 eV for the H vacancy (−), 2.57 eV for the La vacancy (3−), 1.05 eV for interstitial H (−), 7.71 eV for Po on La (5−), 5.19 eV for La on Po (3−, spin 1), 7.08 eV for Po on La (4−, spin 1/2), 3.93 eV for the La vacancy (2−, spin 1/2), 4.41 eV for La on Po (2−, spin 1/2), 4.57 eV for H on La (2−), 6.90 eV for Po on La (3−), 5.08 eV for La on H (2−), 6.38 eV for interstitial Po (2−), 7.11 eV for Po on La (2−, spin 1/2), 3.72 eV for La on Po (−, spin 1), 4.78 eV for Po on H (−), 5.03 eV for La on H (−, spin 1/2), 6.29 eV for H on La (−, spin 1/2), 6.54 eV for interstitial Po (−, spin 1/2) and 7.67 eV for Po on La (−). Where a defect costs more at a greater charge, by these energies it never takes that charge with the Fermi level in the gap. Around the H vacancy (−), its 3 nearest La (at first 2.48 Å away) move about 0.1 Å outwards.", "Po on La (2+) is left out, since it doesn't hold that charge here, and takes electrons from the valence band or from distant atoms. The Po vacancy (2−), the Po vacancy (−), La on H (4−) and La on H (3−) are left out, since each doesn't hold that charge here, and gives electrons to the conduction band or to distant atoms. Whether a defect holds a charge was tested only in PBEsol or r²SCAN, so a state that is left out might be held with the Fermi level between r²SCAN's band edge and HSE06's. The n-type limit lies beyond r²SCAN's own band edge, so such a state could pin the Fermi level sooner. A hole or an electron in a wide orbital that is made of a band's own states is taken to move with that band's edge from r²SCAN to HSE06. The formation energies above include that change, which is 0.19 eV for Po on La (4+, spin 1/2), 0.19 eV for the H vacancy (−), 0.19 eV for H on La (−, spin 1/2), 0.28 eV for La on Po (3−, spin 1) and 0.19 eV for La on Po (2−, spin 1/2)."]}, "run_times": {"this_property": ["Our DFT code, r²SCAN single point (3 atoms, 135 k-points): 2 s on 4 vCPUs (Intel Xeon).", "Our DFT code, HSE06 single point with band energies (3 atoms, 135 k-points, bands at 4 k-points): 14 s on 16 vCPUs (AMD EPYC).", "Our DFT code, r²SCAN single point with band energies (3 atoms, 7×7×7 k-mesh, bands at 4 k-points): 3 s on 4 vCPUs (AMD EPYC).", "Our DFT code, r²SCAN DFPT Γ-point phonons, permittivity and Born charges with their ground state (3 atoms, 294 k-points, 384-point k-mesh for the field's response in a reduced basis, 1,440-point k-mesh for the sum of the electric susceptibility): 73 s on 4 vCPUs (AMD EPYC).", "pydefect, finite-size charge corrections, 119 runs: 1 to 3 s each on 4 vCPUs, summing to 4.7 min.", "Its runs, timed or not, include those on the perfect crystal, and any on an element, but not those behind its hull of competing phases."]}}